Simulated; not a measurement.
{"material": "amorphous Ga₅₂In₃₉Zn₉ oxide", "family": "amorphous oxide semiconductors", "design": {"base": "Ga", "second": "Zn", "second_percent": 9, "third": "In", "third_percent": 39, "fourth": null, "fourth_percent": 0}, "nominal_atomic_percent": {"Ga": 21.18, "In": 15.89, "O": 59.27, "Zn": 3.67}, "method": "The learned potential PET-MAD-S 1.6 cooled 6 melts of about 101 atoms (starting temperature 3000 to 3500 K) at 66 to 77 K/ps, with its pressure corrected to DFT's, to 45% of their starting temperature, and then to 300 K in a few ps. r²SCAN+rVV10 then relaxed each glass's atoms and volume at 0 K. Springs kept the hot anions from pairing. So fast a quench leaves more disorder than a real glass has, and the composition may really crystallise or unmix. VASP then calculated the cells in r²SCAN+rVV10 at one k-point, without spin. A cell counts as relaxed if no force is over 0.15 eV/Å. A learned potential proposes how the ions follow a strain or a field, and directions in which it slides are pinned. That can leave one cell's modulus a fifth too high. The moduli are Voigt's averages, an upper bound. Neighbours are counted within 1.32 times the cation's usual distance to its three nearest anions, and their means are over the cations. The mean bond length averages each kind of bond's median. The formation energy is from the elements' crystals and molecules, whose runs had their own cutoff and k-meshes, with no correction. The electrons' responses are plain r²SCAN's. ε∞ is from our DFT code, by perturbation theory on a 3×3×3 mesh, with the cells as VASP had relaxed them. The ions' part of κ is VASP's, with Born charges from a finite field at one k-point. The spectrum is VASP's, of independent electrons on a 3×3×3 mesh, with the empty bands raised by HSE06's shift. Tauc's line is fitted where α is 30,000 to 200,000 per cm, and no gap is given where it ends well below the cells' lowest transitions. The index is at 633 nm, from our DFT code's ε∞, with that spectrum's dispersion.", "check_against_measurements": {"summary": "Against measurements on dense films and bulk glasses of oxides and oxynitrides, this method's mean error, and its root-mean-square error in a change, were: density 1% low and 5% (45 cases); Young's modulus 18% low and 21% (29 cases); index 1% high and 3% (34 cases); dielectric constant κ 3% low and 37% (76 cases); Tauc gap 13% low and 23% (31 cases, and 1 with no value). Over amorphous materials of all sorts, they were 1% high and 2% for 50 bond lengths, and 1% high and 13% for 53 coordination numbers. No formation energy or thermal conductivity was compared. Those cases had ε∞ from VASP's finite field at one k-point, so the index and κ with our DFT code's ε∞ haven't been compared with measurements.", "properties": {"density": {"bar": "met", "least_change_taken_as_resolved": "12%"}, "Young's modulus": {"bar": "missed, with an error in a change of 21% (23% among films), against a bar of 11% and 64% for predicting no change", "least_change_taken_as_resolved": "26%"}, "refractive index": {"bar": "missed, with an error in a change of 4.1% among films, against a bar of 3.5% and 19% for predicting no change", "least_change_taken_as_resolved": "7%"}, "dielectric constant κ": {"bar": "missed, with an error in a change of 37% (45% among films), against a bar of 15% and 90% for predicting no change", "least_change_taken_as_resolved": "57%"}, "mean bond length": {"bar": "missed, with an error in a change of 2.7% among films, against a bar of 2% and 22% for predicting no change", "least_change_taken_as_resolved": "4%"}, "mean coordination number": {"bar": "missed, with an error in a change of 13% (15% among films), against a bar of 10% and 69% for predicting no change", "least_change_taken_as_resolved": "17%"}}}, "density_g_per_cm3": {"mean": 6.003, "standard_error": 0.034, "cells": 6}, "youngs_modulus_gpa": {"mean": 108.89, "standard_error": 2.975, "cells": 6}, "refractive_index": {"mean": 2.057, "standard_error": 0.008, "cells": 4}, "static_dielectric_constant": {"mean": 14.084, "standard_error": 0.452, "cells": 4}, "mean_coordination": {"mean": 5.004, "standard_error": 0.056, "cells": 6}, "mean_bond_length_angstrom": {"mean": 2.018, "standard_error": 0.005, "cells": 6}, "formation_energy_ev_per_atom": {"mean": -1.877, "standard_error": 0.003, "cells": 6}, "reuss_lower_bound_on_youngs_modulus_gpa": 101.27, "neighbours": {"Ga": {"O": {"number": 4.594, "median_distance_angstrom": 1.895}}, "In": {"O": {"number": 5.646, "median_distance_angstrom": 2.153}}, "O": {"Ga": {"number": 1.642, "median_distance_angstrom": 1.895}, "In": {"number": 1.514, "median_distance_angstrom": 2.153}, "Zn": {"number": 0.282, "median_distance_angstrom": 2.011}}, "Zn": {"O": {"number": 4.591, "median_distance_angstrom": 2.011}}}, "notes_on_the_results": {"remarks": ["HSE06's highest filled and lowest empty levels at Γ, which may be a defect's, lie 2.74, 2.69, 2.48, 2.38 eV apart in the cells. It puts the six levels on each side of the gap 1.17 eV further apart, on average, than r²SCAN does.", "No Tauc gap is given, since the fitted line ends below the cells' lowest transitions.", "The cells' own indices are 2.033, 2.063, 2.067, 2.067, and those cells' mean density is 5.988 g/cm³."]}, "run_times": ["r²SCAN response to a field in our DFT code, 4 runs (98 to 103 atoms): 24 to 29 s each on one H100."]}